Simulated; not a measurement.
{"formula": "SnS", "space_group": "Pnma", "property": "Seebeck coefficient against doping and temperature", "of": {"carriers": "electrons"}, "method": {"name": "Boltzmann equation at a constant relaxation time, on r²SCAN's bands with spin–orbit coupling and without rVV10", "program": "The DFT code and BoltzTraP2 26.3.1", "known_error": "In our tests on 18 doped crystals with gaps under 1 eV in r²SCAN, it missed 76 measured coefficients by 24 μV/K in the median, and nine in ten by under 100. Our checks add no k-points between the lines that a note describes, so a value can occasionally be off by several times what they show, above all where many bands cross near an edge, as in a supercell."}, "notes": ["Each mass is that of one parabolic band with as many electrons and the same conductivity or Seebeck coefficient. Those are of the electrons alone, and count the undoped crystal's own among them.", "The values without an axis are for grains of all orientations side by side.", "While one sign of carrier conducts, the coefficient depends on how the relaxation time changes with energy, and not on its length. The second set of values has scattering in proportion to the density of states, which in doped crystals missed measurements by more, nearly always falling short, and sometimes had the wrong sign.", "Doping only moves the Fermi level in the static crystal's bands, which is crude at 10²¹ per cm³. Phonon drag and polarons are left out, and whether the crystal can be so doped or so heated isn't calculated."], "caution": "Some of these results are doubtful; see the notes after them.", "values": {"net_doping_per_cm3": [1e+18, 1e+19, 1e+20, 1e+21], "seebeck_coefficient_microvolt_per_K": {"300 K": [-390, -200, -70, -40], "600 K": [-500, -307, -157, -78], "900 K": [-570, -398, -229, -111]}, "seebeck_coefficient_with_scattering_by_density_of_states_microvolt_per_K": {"300 K": [-344, -157, -22, -13], "600 K": [-426, -231, -61, -19], "900 K": [-476, -288, -108, -27]}, "seebeck_coefficient_by_axis_microvolt_per_K": {"a": {"300 K": [-404, -214, -96, -49], "600 K": [-551, -360, -218, -93], "900 K": [-655, -468, -290, -127]}, "b": {"300 K": [-385, -196, -60, -28], "600 K": [-481, -287, -126, -62], "900 K": [-521, -361, -188, -94]}, "c": {"300 K": [-389, -200, -67, -33], "600 K": [-494, -300, -145, -67], "900 K": [-555, -382, -210, -97]}}, "conductivity_over_relaxation_time_1e18_per_ohm_m_s": {"300 K": [0.11, 1.1, 9.3, 74], "600 K": [0.098, 0.97, 8.9, 71], "900 K": [0.092, 0.88, 8.3, 67]}, "conductivity_over_relaxation_time_by_axis_1e18_per_ohm_m_s": {"a": {"300 K": [0.053, 0.54, 5.8, 110], "600 K": [0.06, 0.61, 7.1, 100], "900 K": [0.076, 0.74, 8.1, 98]}, "b": {"300 K": [0.15, 1.5, 12, 50], "600 K": [0.13, 1.2, 10, 49], "900 K": [0.11, 0.99, 8.5, 47]}, "c": {"300 K": [0.12, 1.2, 10, 64], "600 K": [0.11, 1.1, 9.4, 61], "900 K": [0.095, 0.91, 8.3, 57]}}, "undoped_seebeck_coefficient_microvolt_per_K": {"600 K": -314, "900 K": -236}, "undoped_seebeck_coefficient_with_scattering_by_density_of_states_microvolt_per_K": {"600 K": -700, "900 K": -451}, "undoped_seebeck_coefficient_by_axis_microvolt_per_K": {"a": {"600 K": -788, "900 K": -619}, "b": {"600 K": -148, "900 K": -45}, "c": {"600 K": -334, "900 K": -253}}, "undoped_conductivity_over_relaxation_time_1e18_per_ohm_m_s": {"600 K": 0.00051, "900 K": 0.023}, "undoped_conductivity_over_relaxation_time_by_axis_1e18_per_ohm_m_s": {"a": {"600 K": 0.00024, "900 K": 0.014}, "b": {"600 K": 0.00074, "900 K": 0.031}, "c": {"600 K": 0.00055, "900 K": 0.023}}, "undoped_carriers_of_each_sign_per_cm3": {"600 K": 3500000000000000.0, "900 K": 1.7e+17}, "fermi_level_above_the_conduction_band_bottom_eV": {"300 K": [-0.05, 0.02, 0.16, 0.41], "600 K": [-0.16, -0.04, 0.13, 0.39], "900 K": [-0.31, -0.13, 0.08, 0.37]}, "conductivity_mass_in_electron_masses": {"300 K": [0.26, 0.27, 0.3, 0.38], "600 K": [0.29, 0.29, 0.32, 0.4], "900 K": [0.32, 0.32, 0.34, 0.42]}, "seebeck_mass_in_electron_masses": {"300 K": [0.45, 0.45, 0.52, 1.3], "600 K": [0.53, 0.54, 0.7, 1.4], "900 K": [0.72, 0.74, 0.88, 1.4]}, "highest_power_factor_over_relaxation_time_1e10_W_per_m_K2_s": {"300 K": 15, "600 K": 45, "900 K": 83}, "doping_at_that_power_factor_per_cm3": {"300 K": 5e+20, "600 K": 7e+20, "900 K": 9e+20}, "seebeck_coefficient_at_that_power_factor_microvolt_per_K": {"300 K": -62, "600 K": -94, "900 K": -116}, "with_a_coefficient_of_at_least_100_microvolt_per_K": {"highest_power_factor_over_relaxation_time_1e10_W_per_m_K2_s": {"300 K": 4.7, "600 K": 45}, "doping_at_that_power_factor_per_cm3": {"300 K": 3e+19, "600 K": 6e+20}, "seebeck_coefficient_at_that_power_factor_microvolt_per_K": {"300 K": -132, "600 K": -100}}, "gap_of_these_bands_eV": 0.99}, "structure": {"cell": {"a": 11.177, "b": 3.956, "c": 4.444}, "sites": [["Sn", "4c", 0.1186, 0.25, 0.1289], ["S", "4c", 0.3501, 0.25, 0.0154]], "relaxed_in": "r²SCAN+rVV10", "starting_structure": "a measured one from the Crystallography Open Database"}, "ground_state": {"method": "r²SCAN+rVV10", "program": "dft", "energy_above_hull_meV_per_atom": 0, "magnetic_order": "none"}, "notes_on_the_results": {"notes": ["The undoped crystal's own electrons and holes change the coefficient by 10 μV/K or more up to 10¹⁸ per cm³ at 900 K, and the second set's often at heavier doping and lower temperature too. Those values hang on the gap, and on giving electrons and holes the same relaxation time. r²SCAN usually makes a gap too narrow. HSE06 gives these bands a gap of 1.17 eV.", "The bands have a gap of 0.99 eV, against a gap of 1.00 eV without spin–orbit coupling.", "Within 0.3 eV of their bottom, the conduction bands have minima at a point near k = (0, 0.32, 0) (2 valleys), at Γ (one valley, 0.22 eV higher) and at a point near k = (0, 0.5, 0.15) (2 valleys, 0.25 eV higher). Here k is in the reciprocal axes of the conventional cell. Valleys with a barrier of under 15 meV between them count as one. Where two bands cross, the interpolation can make the crossing look like a valley.", "The sums count the calculated bands' states within 1.2 eV of the band edges, with BoltzTraP2's limit on the Fermi function's argument (fd._FD_XMAX) set to 60. For the second set, our script finds the mean squared velocity at each energy in bins of 0.005 meV, on up to eight randomly shifted k-meshes.", "BoltzTraP2 interpolated the bands from 1,086 k-points that symmetry leaves distinct, and misses further points near the edges by about 2 meV. The crystal's lattice planes lie up to 11.2 Å apart, so each k-point near a band edge was put on a line of 12 across the zone, at right angles to those planes. As a check, the sums were repeated with lines of half as many, and with a Fourier series that is smoother from one line to the next, each time with other random shifts. That changes the given tables of Seebeck coefficients and conductivities by 5% or less, with a coefficient's size taken as at least 86 μV/K and at most 500.", "The undoped values hang on the gap, and the coefficient above all on the assumption that electrons and holes have the same relaxation time. At 600 K they hold only for a perfect crystal, since a real one's defects can outnumber so few carriers. At 300 K so few carriers cross the gap that they aren't given.", "The highest power factor is sought among the dopings of 10¹⁷ to 10²¹ per cm³ that give the coefficient the carriers' own sign, and leave the Fermi level within 0.5 eV of the gap. At 300 and 600 K its coefficient is under 100 μV/K in size, so the carriers' own conduction of heat would leave a poor thermoelectric.", "The remaining notes are on the crystal's structure and ground state.", "At its size, the gap in r²SCAN+rVV10 is typically 20 to 40% too narrow, by our tests, and can be under half the real one."]}, "run_times": {"this_property": ["r²SCAN single point, 2 runs (8 atoms): 6 s (50 k-points) and 12 s (210 k-points) on 4 vCPUs (AMD EPYC).", "r²SCAN single point with band energies, 4 runs (8 atoms, 50 k-points): from 9 s (bands at 6 k-points) to 16 s (bands at 91 k-points) on 4 vCPUs (AMD EPYC), summing to 50 s.", "r²SCAN+SOC single point with band energies, 4 runs (8 atoms, 50 k-points): from 13 s (bands at 19 k-points) to 2.3 min (bands at 202 k-points) on 16 vCPUs, summing to 5.1 min.", "r²SCAN+SOC single point with band energies, 3 runs (8 atoms, 50 k-points, bands at 210 k-points): 7.5 to 7.8 min each on 4 vCPUs (Intel Xeon), summing to 23 min.", "BoltzTraP2, band interpolation and Boltzmann transport, 3 runs (8 atoms, 8 bands): from 25 s to 47 s (both of those: 1,086 irreducible k-points) on 4 vCPUs (AMD EPYC), summing to 1.9 min.", "BoltzTraP2, band interpolation and search for valleys (8 atoms, 8 bands, 462 irreducible k-points): 14 s on 4 vCPUs (Intel Xeon).", "Together these used 3.1 vCPU-hours."]}}